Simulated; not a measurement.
{"series": "AlH2(CH3CH(CH3)O)* → AlH(CH3CH(CH3)O)* + H*, on the clean faces of conductors", "what_changes": "the face", "about": "These values are gathered from the members' own records, and the series may have further members that aren't given here. A pair of members is compared in the methods that have both. The methods disagree on it if two put it in opposite orders, each by more than any stated margin, and it's otherwise too close to tell if one is within that margin. Signs are counted likewise. A percentage is null where the mean size is within the margin. Agreement between methods doesn't show that they're right.", "quantities": [{"quantity": "the reaction's energy, in eV", "methods_and_checks": ["Plane-wave PAW DFT. rev-vdW-DF2 made the structures and vibrations, from starts that learned potentials proposed, and r²SCAN+rVV10, optB88-vdW and RPBE are single points on those structures. optB88-vdW is close kin to rev-vdW-DF2, so their agreement shows little, and RPBE has no dispersion, so it binds large fragments too weakly. A star marks what is adsorbed. Each fragment is alone in its cell on a clean face, where a film that grows is crowded and rough. Energies are electronic, with no zero-point energy unless they say so. Against 9 binding energies of H, O and small molecules on Ru, Rh and Ir, derived from measurements, the mean absolute error was 0.33 eV (29% of the mean size) in rev-vdW-DF2, 0.49 (43%) in r²SCAN+rVV10, 0.33 (29%) in optB88-vdW and 0.29 (25%) in RPBE. In rev-vdW-DF2, all of them were too strong. RPBE's error is mostly that of NH₃ and two alkanes, which it binds too weakly or not at all. In rev-vdW-DF2, 7 differences between them of over 0.2 eV (0.61 on average) were 25% off, and 100% had the right sign. So rev-vdW-DF2 missed our pass mark (0.2 eV and 25%, with differences under 50% off and 85% right in sign). Trends between faces are barely tested. No measured case had a halogen, a precursor or a large ligand, or was on Mo or a compound. In all 26 whole reactions that were checked against tabulated enthalpies (of metal halides, carbonyls and RuO₄), all four methods put the way from the gaseous precursor to the film too far uphill, by a mean 1.6 to 1.9 eV a molecule (47% to 57% of the mean size). Their spread doesn't show this error, and how it's shared among the steps is unknown."], "members": [{"member": "Al₃Ti(110)", "rev-vdW-DF2": 0.03, "r²SCAN+rVV10": 0.04, "optB88-vdW": 0.07, "RPBE": 0.11}, {"member": "γ-TiAl(110)", "rev-vdW-DF2": -0.46, "r²SCAN+rVV10": -0.48, "optB88-vdW": -0.41, "RPBE": -0.32}], "agreement": {"margin": 0.05, "all methods but RPBE": {"on_each_member's_sign": {"agree": 1, "disagree": 0, "too_close_to_tell": 1}, "on_each_pair's_order": {"agree": 1, "disagree": 0}}, "all methods": {"on_each_member's_sign": {"agree": 1, "disagree": 0, "too_close_to_tell": 1}, "on_each_pair's_order": {"agree": 1, "disagree": 0}}, "r²SCAN+rVV10 against rev-vdW-DF2": {"on_each_member's_sign": {"agree": 1, "disagree": 0, "too_close_to_tell": 1}, "on_each_pair's_order": {"agree": 1, "disagree": 0}, "mean_difference": -0.005, "mean_absolute_difference_as_percent_of_the_mean_size": 6.1, "mean_absolute_difference_in_changes_between_members_as_percent_of_their_mean_size": 6.1}, "optB88-vdW against rev-vdW-DF2": {"on_each_member's_sign": {"agree": 1, "disagree": 0, "too_close_to_tell": 1}, "on_each_pair's_order": {"agree": 1, "disagree": 0}, "mean_difference": 0.045, "mean_absolute_difference_as_percent_of_the_mean_size": 18.4, "mean_absolute_difference_in_changes_between_members_as_percent_of_their_mean_size": 2.0}, "RPBE against rev-vdW-DF2": {"on_each_member's_sign": {"agree": 1, "disagree": 0, "too_close_to_tell": 1}, "on_each_pair's_order": {"agree": 1, "disagree": 0}, "mean_difference": 0.11, "mean_absolute_difference_as_percent_of_the_mean_size": 44.9, "mean_absolute_difference_in_changes_between_members_as_percent_of_their_mean_size": 12.2}}}, {"quantity": "the barrier, as the rise from the reactants to the highest of them, the top and the products, in eV", "methods_and_checks": ["Plane-wave PAW DFT. rev-vdW-DF2 made the structures and vibrations, from starts that learned potentials proposed, and r²SCAN+rVV10, optB88-vdW and RPBE are single points on those structures. optB88-vdW is close kin to rev-vdW-DF2, so their agreement shows little, and RPBE has no dispersion, so it binds large fragments too weakly. A star marks what is adsorbed. Each fragment is alone in its cell on a clean face, where a film that grows is crowded and rough. Energies are electronic, with no zero-point energy unless they say so. Against 15 barriers of small molecules on Ru, Rh, Ir and NiAl, derived from measurements (three are those of functionals that match molecular beams, one of them RPBE), the mean absolute error was 0.41 eV (46% of the mean size) in rev-vdW-DF2, 0.50 (55%) in r²SCAN+rVV10, 0.35 (39%) in optB88-vdW and 0.16 (18%) in RPBE. On average rev-vdW-DF2 put the 7 from the gas 0.56 eV (77%) too low, the 5 splittings on the surface 0.29 eV (31%) too low and the 3 recombinations 0.28 eV (22%) too high. In rev-vdW-DF2, 29 differences between them of over 0.2 eV (0.87 on average) were 58% off, and 86% had the right sign. So rev-vdW-DF2 missed our pass mark (0.2 eV and 25%, with differences under 50% off and 85% right in sign). RPBE met it. Trends between faces are barely tested. No measured case had a halogen, a precursor or a large ligand, or was on Mo or a silicide. In all 26 whole reactions that were checked against tabulated enthalpies (of metal halides, carbonyls and RuO₄), all four methods put the way from the gaseous precursor to the film too far uphill, by a mean 1.6 to 1.9 eV a molecule (47% to 57% of the mean size). Their spread doesn't show this error, and how it's shared among the steps is unknown."], "members": [{"member": "Al₃Ti(110)", "r²SCAN+rVV10": 0.42, "optB88-vdW": 0.39, "RPBE": 0.43}, {"member": "γ-TiAl(110)", "note": "On a rigid slab the saddle has no imaginary mode, so its lowest one is left out of the rates.", "rev-vdW-DF2": 0.03, "r²SCAN+rVV10": 0.05, "optB88-vdW": 0.08, "RPBE": 0.15}]}]}